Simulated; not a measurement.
{"formula": "Tl3Cr2PuS6", "space_group": "C2/m", "property": "band gap", "method": {"name": "HSE06, without phonons or spin–orbit coupling", "program": "dft", "known_error": "We have no test on such magnets, and in our tests on four magnetic dioxides of actinides HSE06 missed the measured gap by 0.3 eV on average."}, "notes": ["The least direct gap is taken within one spin.", "Spin–orbit coupling, which is left out, may narrow or close this gap.", "In our tests on 202 insulators with thallium, it took 0.15 eV off the gap in the median, and up to 1.0.", "HSE06's band edges were sought on its k-mesh, at points where the ground state's bands lie at or near their edges, and where its own levels pointed to a narrower gap. So a place that symmetry doesn't fix is usually taken from those bands, and is only rough.", "HSE06 can open a false gap in a magnetic chalcogenide, pnictide or intermetallic compound of V, Cr, Fe, Co or Ni that is really a metal, or make a real gap far too wide: in one of our tests three times the measured one.", "HSE06 with spin–orbit coupling isn't set up here for magnets.", "Coordinates of k are in the reciprocal axes of the conventional cell.", "The remaining notes are on the crystal's structure and ground state.", "A partly filled 5f shell has several states in r²SCAN, and a calculation can end in one that is up to 0.1 eV per atom above the lowest, with another gap and another ranking of the magnetic orders.", "r²SCAN puts the filled 5f levels of plutonium too high and the empty ones too low, which can close a gap, and then makes its magnetic order unreliable.", "r²SCAN can give a metal moments that are too large, or that the real one lacks, and can choose the wrong order."], "caution": "The crystal's structure or ground state is in some doubt; see the notes after the results.", "values": {"band_gap_eV": 0.33, "gap_type": "indirect", "valence_top_at": "zone-boundary point k = (0, 0, 0.5)", "conduction_bottom_at": "zone-boundary point k = (0, 1, 0.5)", "least_direct_gap_eV": 0.94, "least_direct_gap_at": "near k = (0, 0.34, 0.5)", "band_gap_with_spin_orbit_eV": null}, "structure": {"cell": {"a": 6.557, "b": 11.136, "c": 7.764, "beta": 105.89}, "sites": [["Tl", "2a", 0, 0, 0], ["Tl", "4g", 0, 0.3431, 0], ["Cr", "4h", 0, 0.1673, 0.5], ["Pu", "2d", 0, 0.5, 0.5], ["S", "4i", 0.1921, 0, 0.675], ["S", "8j", 0.2484, 0.317, 0.6876]], "relaxed_in": "r²SCAN", "starting_structure": "a calculated one from the Alexandria database"}, "ground_state": {"method": "r²SCAN", "program": "dft", "energy_above_hull_meV_per_atom": 52, "band_gap_eV": 0.0, "band_gap_with_spin_orbit_eV": 0.0, "magnetic_order": "ferromagnetic"}, "notes_on_the_results": {"notes": ["Both edges belong to the majority spin.", "The remaining notes are on the crystal's structure and ground state.", "The ground state's moments on plutonium are the spins alone, without the orbital moments that spin–orbit coupling brings. The real moments on plutonium, and their order, may be quite different, or they may vanish.", "The ground state's bands, in r²SCAN, touch or overlap only slightly, and that functional can close a real gap.", "Spin–orbit coupling takes the ground state's density of states at the Fermi level from 0.14 to 0.25 per eV per atom."]}, "run_times": {"this_property": ["HSE06 single point with band energies, 5 runs (12 atoms, 63 k-points, spin-polarised): from 9.2 min (bands at 15 k-points) to 16 min (bands at 10 k-points) on 16 vCPUs, summing to 69 min.", "PBEsol+U single point, 6 runs (12 atoms, 12 k-points, spin-polarised): 20 to 26 s each on 4 vCPUs (Intel Xeon), summing to 2.3 min.", "PBEsol+U search for the lowest filling of the orbitals (12 atoms, 12 k-points, spin-polarised, light settings): 85 s on 4 vCPUs (Intel Xeon).", "Together these used 19 vCPU-hours."]}}